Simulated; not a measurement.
{"formula": "BiGaTe", "space_group": "Cm", "property": "Bader charges", "method": {"name": "r²SCAN+rVV10, with Bader's analysis of the density", "program": "our DFT code", "known_error": "In our tests on over 100 crystals, our DFT code's and VASP's mean charges of an element differed by 0.01 e in the median, and by about 0.3 e at most, in perchlorates, where our DFT code's match a calculation with all the electrons."}, "notes": ["A Bader charge is not an oxidation state: in a salt it's usually smaller, and in an alloy it also counts how the atoms share the space.", "Our own script averages the atoms' charges, and gives any maximum of the density on a bond between two like atoms of a non-metal or metalloid to those atoms.", "The values leave out spin–orbit coupling.", "The remaining notes are on the crystal's structure and ground state.", "The ground state's two gaps alone don't show whether spin–orbit coupling has inverted the bands.", "Without spin–orbit coupling, the gap in r²SCAN+rVV10 of a compound of Pb, Bi or Po can be far wider than the real one, as it is in PbTe and Bi₂Te₃.", "With spin–orbit coupling a gap in r²SCAN+rVV10 is usually too narrow, unless the bands are inverted, so it needn't be nearer the real one than the gap without."], "structure": {"cell": {"a": 16.307, "b": 4.151, "c": 6.856, "beta": 115.49}, "sites": [["Bi", "2a", 0, 0, 0], ["Bi", "2a", 0.4931, 0, 0.678], ["Ga", "2a", 0.1836, 0, 0.2512], ["Ga", "2a", 0.674, 0, 0.7872], ["Te", "2a", 0.2502, 0, 0.6809], ["Te", "2a", 0.7798, 0, 0.2101]], "relaxed_in": "r²SCAN+rVV10", "starting_structure": "a calculated one from the Alexandria database"}, "values": {"mean_charges_e": {"Bi": 0.04, "Ga": 0.5, "Te": -0.53}, "mean_basin_volumes_Å3": {"Bi": 43.0, "Ga": 20.2, "Te": 41.4}}, "ground_state": {"method": "r²SCAN+rVV10", "program": "our DFT code", "energy_above_hull_meV_per_atom": 52, "magnetic_order": "none"}, "run_times": {"this_property": ["Our DFT code, r²SCAN+rVV10 single point with Bader charges (6 atoms, 200 k-points): 33 s on 4 vCPUs (AMD EPYC)."]}}